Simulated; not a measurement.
{"formula": "CsTl(BH4)2", "space_group": "R-3m", "property": "band gap", "method": {"name": "HSE06, without phonons or spin–orbit coupling, but for the values that name the coupling", "program": "dft", "known_error": "In our tests on 56 compounds of Tl, Pb or Bi, HSE06 without spin–orbit coupling missed the measured gap by 0.5 eV on average, and was usually too wide."}, "notes": ["The change that spin–orbit coupling makes to the gap is from HSE06 made self-consistent with it.", "In our tests on 16 gaps under 4 eV, HSE06 with the coupling was 0.2 eV narrower than measured on average, and it can be 1 eV narrower in an ionic crystal.", "Coordinates of k are in the reciprocal axes of the conventional cell."], "values": {"band_gap_eV": 5.63, "gap_type": "direct", "valence_top_at": "zone-boundary point k = (0, 0, 1.5)", "conduction_bottom_at": "zone-boundary point k = (0, 0, 1.5)", "least_direct_gap_eV": 5.63, "band_gap_with_spin_orbit_eV": 5.21, "least_direct_gap_with_spin_orbit_eV": 5.21}, "structure": {"cell": {"a": 5.018, "c": 24.082}, "sites": [["Cs", "3a", 0, 0, 0], ["Tl", "3b", 0, 0, 0.5], ["B", "6c", 0, 0, 0.2435], ["H", "6c", 0, 0, 0.2945], ["H", "18h", 0.1332, 0.8668, 0.7734]], "relaxed_in": "r²SCAN", "starting_structure": "a calculated one from the Alexandria database"}, "ground_state": {"method": "r²SCAN", "program": "dft", "energy_above_hull_meV_per_atom": 10, "band_gap_eV": 5.0, "band_gap_with_spin_orbit_eV": 4.57, "magnetic_order": "none"}, "run_times": {"this_property": ["HSE06 single point with band energies, 2 runs (12 atoms): 11 s (32 k-points, bands at 3 k-points) and 11 s (25 k-points, bands at 2 k-points) on 16 vCPUs (Intel Xeon).", "HSE06+SOC single point with band energies (12 atoms, 25 k-points, bands at 2 k-points): 69 s on 16 vCPUs (Intel Xeon).", "Together these used 24 vCPU-minutes."]}}